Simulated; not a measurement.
{"reaction": "[CuCl]2 → 2 CuCl", "what": "Splitting the dimer of copper monochloride, in the gas", "about": "Each species is calculated as one uncharged molecule in vacuum, in its lowest form found, whatever its form in a real solid, liquid or vapour. Molecules are chosen to fill series, and some have never been made.", "series": ["Splitting the dimer of MCl, in the gas", "Splitting the dimer of CuZ, in the gas"], "method": {"program": "The DFT code, in Gaussian basis sets, with all electrons and scalar relativity (X2C).", "structures": "Shapes, conformers and spins were searched with the learned potential OrbMol-v2. The lowest few of each spin were then relaxed in PBE0-D3(BJ), which also gave the harmonic vibrations. That used x2c-TZVPPall on C and H, and the energies' basis on other atoms.", "energies": "Single points on those structures, each with a search for lower electronic states, in x2c-TZVPPall (quadruple zeta from K on) with added diffuse functions, and with no counterpoise correction. Open shells are unrestricted, and so is a singlet where that lowers it. Each species has the spin that is lowest in ωB97M-V, which is the main method. ωB97M(2) is a double hybrid. Its second-order term can fail badly for a partly filled d shell, above all in the first row.", "CCSD(T)": "On restricted Hartree–Fock orbitals, in x2c-TZVPPall, plus MP2's change on going to x2c-QZVPPall with added diffuse functions. Hf to Hg instead have cc-pwCVTZ-PP and cc-pwCVQZ-PP, with core potentials. The valence is correlated, with any shells just under it, and the rest is frozen. It isn't extrapolated to a complete basis.", "thermal_terms": "An ideal gas at 1 bar, of rigid rotors with PBE0-D3(BJ)'s unscaled harmonic vibrations. The entropy of modes under about 100 cm⁻¹ is damped by Grimme's formula. Only one conformer counts, so entropies and free energies of floppy molecules are rough. All the methods share these terms, and the spin–orbit shift.", "charges_and_bond_orders": "Intrinsic charges and spin populations come from the DFT code's own form of intrinsic atomic orbitals, and bond orders are Wiberg–Mayer indices in similar orbitals.", "spin_orbit_coupling": "Only degenerate radicals' first-order lowering is counted, from their PBE0 orbitals, or for a free atom from the DFT code's built-in PBE atom."}, "check_against_measurements": "This reaction counts as unchecked, as the check had too few cases like it. On 20 measured enthalpies of splitting dimers (halides of Li, Na, K, Al, Ga, In, Sn and Fe, and Al2Me6), ωB97M-V is off by a mean of 5 kJ/mol (3.1%), and passes the marks that were set beforehand.", "check_of_the_search": "Of 139 random reactions that were searched again, with 2.5 times the effort and other random starts, 0 of 263 species and 2 of 32 saddles came out over 4 kJ/mol lower. The largest fall in a barrier was 41 kJ/mol (13%). The reaction enthalpies moved by a mean of 0.1 kJ/mol (0.04%). That leaves out 1 whose repeat hadn't ended.", "products_less_reactants": {"enthalpy_at_298_K_kJ_per_mol": {"ωB97M-V": 207.2, "PBE0-D3(BJ)": 208.7, "r²SCAN-D4": 226.5, "ωB97M(2)": 224.7, "CCSD(T)": 222.9}, "agreement": "The 5 values agree on its sign. They span 19 kJ/mol, or 9% of ωB97M-V's.", "its_parts_kJ_per_mol": {"ωB97M-V electronic energy": 209.6, "spin–orbit shift": 0.0, "PBE0-D3(BJ) zero-point energy": -2.7, "heating to 298 K": 0.3}, "PBE0-D3(BJ)_entropy_at_298_K_J_per_mol_K": 139, "ωB97M-V_Gibbs_energy_at_1_bar_kJ_per_mol": {"298 K": 166, "500 K": 137, "700 K": 109}, "D3(BJ)_dispersion's_part_of_PBE0's_value_kJ_per_mol": 8.9}, "ceilings_on_the_rate": {"method": "A rough ceiling, as no path was searched: the equilibrium constant, times the rate at which the two products would rejoin if every collision of hard spheres 5 Å across did so, and at most kT/h. A barrier to rejoining, a change of spin or the need to line up makes the real rate lower, perhaps by powers of ten. It's the forward rate alone, in the high-pressure limit, so a small molecule at a reactor's pressure can be far slower, and a surface far faster. The rates aren't checked against measurements, and an error of 10 kJ/mol changes one 8-fold at 300 °C. The methods share their entropies, whose error can be tenfold too, and isn't in the spread.", "200 °C": {"log10_of_the_rate_per_s": {"ωB97M-V": -6.1, "PBE0-D3(BJ)": -6.3, "r²SCAN-D4": -8.3, "ωB97M(2)": -8.1, "CCSD(T)": -7.9}, "spread_across_methods_in_powers_of_ten": 2.1, "in_ωB97M-V": {"set_by": "the products' parting", "ΔH_kJ_per_mol": 206, "log10_of_the_prefactor_of_exp(−ΔH/RT)_per_s": 16.6}}, "300 °C": {"log10_of_the_rate_per_s": {"ωB97M-V": -2.2, "PBE0-D3(BJ)": -2.3, "r²SCAN-D4": -3.9, "ωB97M(2)": -3.8, "CCSD(T)": -3.6}, "spread_across_methods_in_powers_of_ten": 1.8, "in_ωB97M-V": {"set_by": "the products' parting", "ΔH_kJ_per_mol": 205, "log10_of_the_prefactor_of_exp(−ΔH/RT)_per_s": 16.5}}, "400 °C": {"log10_of_the_rate_per_s": {"ωB97M-V": 0.6, "PBE0-D3(BJ)": 0.5, "r²SCAN-D4": -0.9, "ωB97M(2)": -0.8, "CCSD(T)": -0.6}, "spread_across_methods_in_powers_of_ten": 1.5, "in_ωB97M-V": {"set_by": "the products' parting", "ΔH_kJ_per_mol": 204, "log10_of_the_prefactor_of_exp(−ΔH/RT)_per_s": 16.4}}}, "species": [{"species": "[CuCl]2", "name": "copper monochloride dimer", "formula": "Cl2Cu2", "spin": "singlet", "spins_tried": ["singlet", "quintet"], "starts_relaxed": {"by the learned potential": 54, "by DFT, until clearly higher": 3}, "in_PBE0-D3(BJ)": {"bonds_to_the_centre": [{"ligand": "Cl", "count": 2, "binds": "bridging", "distances_Å": {"Cu–Cl": [2.232, 2.232]}, "sum_of_those_bonds'_orders": 0.69, "ligand's_intrinsic_charge_e": -0.6}], "angles_degrees": {"Cl–Cu–Cl": [116]}, "distance_between_the_centres_Å": 2.357, "bond_order_between_the_centres": 0.06, "centre's_charge_e": {"intrinsic": 0.6, "Bader": 0.58}, "dipole_moment_D": 0.02, "highest_filled_level_eV": -6.96, "orbital_gap_eV": 4.87, "zero_point_energy_kJ_per_mol": 7.6, "entropy_at_298_K_J_per_mol_K": 335, "strongest_harmonic_infrared_bands_[cm⁻¹,km/mol]": [[166, 37], [313, 38]], "atoms_Å": "Cu 0.000 0.000 0.000; Cl -1.299 1.264 -1.304; Cu -1.940 -0.857 -1.027; Cl -0.649 -2.115 0.288"}}, {"species": "CuCl", "name": "copper monochloride", "formula": "ClCu", "spin": "singlet", "spins_tried": ["singlet", "triplet"], "starts_relaxed": {"by the learned potential": 14, "by DFT, until clearly higher": 2}, "in_PBE0-D3(BJ)": {"bonds_to_the_centre": [{"ligand": "Cl", "count": 1, "distances_Å": {"Cu–Cl": 2.05}, "bond_order": 0.71, "relaxed_force_constant_N_per_m": 229, "ligand's_intrinsic_charge_e": -0.6}], "centre's_charge_e": {"intrinsic": 0.6, "Bader": 0.56}, "dipole_moment_D": 4.89, "highest_filled_level_eV": -7.52, "orbital_gap_eV": 4.52, "zero_point_energy_kJ_per_mol": 2.5, "entropy_at_298_K_J_per_mol_K": 237, "strongest_harmonic_infrared_bands_[cm⁻¹,km/mol]": [[414, 19]], "atoms_Å": "Cu 0.000 0.000 0.000; Cl -1.298 -1.571 -0.228"}}], "notes_on_the_results": {"remarks": ["The dimer is bridged by 2 Cl."]}, "run_times": ["search over shapes, conformers and spins, with the learned potential OrbMol-v2, 2 runs (2 to 4 atoms): 16 to 45 s each on 4 vCPUs (AMD EPYC).", "PBE0-D3(BJ) relaxations and vibrations, in the DFT code (4 atoms): 422 s on 8 vCPUs (AMD EPYC).", "single points in four functionals, with PBE0's charges and bond orders, in the DFT code, 2 runs (2 to 4 atoms): 79 to 107 s each on 4 vCPUs (AMD EPYC).", "PBE0-D3(BJ) relaxations and vibrations, in the DFT code (2 atoms): 40 s on 4 vCPUs (AMD EPYC).", "CCSD(T) in a triple-zeta basis, and MP2 in a quadruple-zeta one, in the DFT code (4 atoms): 57 s on 8 vCPUs (AMD EPYC).", "CCSD(T) in a triple-zeta basis, and MP2 in a quadruple-zeta one, in the DFT code (2 atoms): 8 s on 4 vCPUs (AMD EPYC)."]}